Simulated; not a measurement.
{"formula": "LaScGa6", "space_group": "P4/mmm", "property": "electric field gradients and quadrupole couplings", "method": {"name": "r²SCAN", "program": "dft", "known_error": "In our tests on 74 crystals, 83 quadrupole couplings of various elements lay typically 10% from the measured ones, and within 25% four times in five, though small ones can be far off."}, "notes": ["The gradients are for atoms at rest. Vzz is the tensor's principal value of largest size. A coupling is the size of eQVzz/h, for the isotope's tabulated quadrupole moment Q (Stone, IAEA, INDC(NDS)-0833, 2021). A site's number counts its element's sites in the structure's order."], "caution": "Some of these results are doubtful; see the notes after them.", "values": {"sites": {"La": {"Vzz_1e21_V_per_m2": 4.84, "asymmetry": 0.0, "isotope": "139La", "quadrupole_coupling_size_MHz": 24.1, "highest_NQR_line_MHz": 5.17}, "Sc": {"Vzz_1e21_V_per_m2": -1.7, "asymmetry": 0.0, "isotope": "45Sc", "quadrupole_coupling_size_MHz": 9.05, "highest_NQR_line_MHz": 1.94}, "Ga1": {"Vzz_1e21_V_per_m2": 6.71, "asymmetry": 0.0, "Vzz_axis": "along c", "isotope": "69Ga", "quadrupole_coupling_size_MHz": 27.8, "highest_NQR_line_MHz": 13.9}, "Ga2": {"Vzz_1e21_V_per_m2": 5.93, "asymmetry": 0.0, "Vzz_axis": "along c", "isotope": "69Ga", "quadrupole_coupling_size_MHz": 24.5, "highest_NQR_line_MHz": 12.3}, "Ga3": {"Vzz_1e21_V_per_m2": 6.91, "asymmetry": 0.01, "Vzz_axis": "at right angles to c", "isotope": "69Ga", "quadrupole_coupling_size_MHz": 28.6, "highest_NQR_line_MHz": 14.3}}}, "structure": {"cell": {"a": 4.288, "c": 8.487}, "sites": [["La", "1a", 0, 0, 0], ["Sc", "1b", 0, 0, 0.5], ["Ga", "1c", 0.5, 0.5, 0], ["Ga", "1d", 0.5, 0.5, 0.5], ["Ga", "4i", 0, 0.5, 0.2692]], "relaxed_in": "r²SCAN", "starting_structure": "a guess, made by putting other elements into a known structure and scaling its cell"}, "ground_state": {"method": "r²SCAN", "program": "dft", "energy_above_hull_meV_per_atom": 125, "magnetic_order": "none"}, "notes_on_the_results": {"notes": ["By Löwdin's projections, Ga1's p orbital along the axis of Vzz holds 0.53 electrons, and the two across it 0.65 each on average; Ga2's p orbital along the axis of Vzz holds 0.59 electrons, and the two across it 0.75 each on average; Ga3's p orbital along the axis of Vzz holds 0.55 electrons, and the two across it 0.71 each on average. These counts move charge from anions to cations, so they compare only between sites with like neighbours, and to about 0.03 electron. In our tests an imbalance of under 0.2 electron followed the gradient poorly.", "At La and Sc, a coarser mesh of k-points may change the gradient by up to a quarter, or by 0.04 × 10²¹ V/m² where it is small."]}, "run_times": {"this_property": ["r²SCAN single point with electric field gradients (8 atoms, 2,560 k-points): 14 s on 16 vCPUs (AMD EPYC).", "r²SCAN single point with electric field gradients (8 atoms, 1,210 k-points): 24 s on 4 vCPUs (AMD EPYC).", "r²SCAN single point (8 atoms, 512 k-points): 19 s on 4 vCPUs (AMD EPYC).", "Together these used 6.6 vCPU-minutes."]}}